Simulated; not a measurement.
{"formula": "Ba2YbTaO6", "space_group": "Fm-3m", "property": "permittivity and refractive index", "units": {}, "notes": ["The starting structure is a measured one from the Crystallography Open Database, with 10 atoms in the primitive cell.", "Each ground state has the lowest of a few collinear magnetic orders, which needn't be the real crystal's.", "A method without structure_from relaxed the crystal itself. Its time sums all of its runs on this crystal, with any search of magnetic orders. A method with structure_from starts from that ground state, whose runs its time leaves out, and so does one with relaxed_again_from, which then relaxes the crystal by its own method. Runs on elements and free atoms, which many crystals share, are mostly left out too. Machines differ, so like runs' times can differ severalfold. K-points are counted before symmetry."], "caution": "Some of these results are doubtful; see the notes after them.", "calculated": {"functionals with a Hubbard U": [{"method": "PBEsol+U", "program": "our DFT code", "relaxed_again_from": "r²SCAN", "calculation": "the dielectric response", "magnetic_order_of_its_ground_state": "ferromagnetic", "qualified_as": {"electronic permittivity": "on the crystal relaxed again in that, with a U of 5.4 eV on Yb", "refractive index": "of the electrons alone, at long wavelengths, on the crystal relaxed again in that, with a U of 5.4 eV on Yb", "birefringence": "of the electrons alone, at long wavelengths, on the crystal relaxed again in that, with a U of 5.4 eV on Yb; in size"}, "values": {"electronic permittivity": 4.8, "refractive index": 2.19, "birefringence": 0.0}, "vCPU_hours": 1.0, "longest_run": "Our DFT code, PBEsol+U DFPT Γ-point phonons, permittivity and Born charges with their ground state (10 atoms, 5×5×5 k-mesh, 6×6×6 k-mesh for the field's response in a reduced basis, spin-polarised): 2.3 min on 16 vCPUs (Intel Xeon)", "notes_on_the_results": {"notes": ["A vibration at Γ is imaginary, at 79i cm⁻¹, so in PBEsol+U the crystal would distort, unless zero-point motion or heat holds it."]}}, {"method": "PBEsol+U", "program": "VASP 6.6.1", "relaxed_again_from": "r²SCAN", "calculation": "the dielectric response", "magnetic_order_of_its_ground_state": "ferromagnetic", "qualified_as": {"electronic permittivity": "on the crystal relaxed again in that", "refractive index": "of the electrons alone, at long wavelengths, on the crystal relaxed again in that", "birefringence": "of the electrons alone, at long wavelengths, on the crystal relaxed again in that; in size"}, "notes": ["VASP calculated the response to a field by perturbation theory, and the vibrations at Γ from displacements in PBEsol+U, for the crystal as our DFT code relaxed it, in its magnetic order and averaged over that order's domains."], "values": {"electronic permittivity": 4.76, "refractive index": 2.18, "birefringence": 0.0}, "notes_on_the_results": {"notes": ["A vibration at Γ is imaginary, at 75i cm⁻¹, so in PBEsol+U the crystal would distort, unless zero-point motion or heat holds it."]}}], "hybrid functionals": [{"method": "B3LYP", "program": "our DFT code", "structure_from": "B3LYP", "calculation": "the dielectric response", "magnetic_order_of_its_ground_state": "ferromagnetic, undecided", "qualified_as": {"refractive index": "of the electrons alone, at long wavelengths", "birefringence": "of the electrons alone, at long wavelengths; in size"}, "caution": "Some of these results are doubtful; see the notes after them.", "values": {"electronic permittivity": 4.08, "refractive index": 2.02, "birefringence": 0.0}, "vCPU_hours": 3.8, "longest_run": "Our DFT code, B3LYP DFPT Γ-point phonons with their ground state (10 atoms, 3×3×3 k-mesh, spin-polarised): 7.3 min on 16 vCPUs (AMD EPYC)", "notes_on_the_results": {"notes": ["A vibration at Γ is imaginary, at 50i cm⁻¹, so in B3LYP the crystal would distort, unless zero-point motion or heat holds it."]}}, {"method": "HSE06", "program": "our DFT code", "structure_from": "HSE06", "calculation": "the dielectric response", "magnetic_order_of_its_ground_state": "ferromagnetic, undecided", "qualified_as": {"refractive index": "of the electrons alone, at long wavelengths", "birefringence": "of the electrons alone, at long wavelengths; in size"}, "caution": "Some of these results are doubtful; see the notes after them.", "values": {"electronic permittivity": 4.11, "refractive index": 2.03, "birefringence": 0.0}, "vCPU_hours": 5.3, "longest_run": "Our DFT code, HSE06 DFPT Γ-point phonons with their ground state (10 atoms, 3×3×3 k-mesh, spin-polarised): 12 min on 16 vCPUs (Intel Xeon)", "notes_on_the_results": {"notes": ["A vibration at Γ is imaginary, at 57i cm⁻¹, so in HSE06 the crystal would distort, unless zero-point motion or heat holds it."]}}, {"method": "HSE06", "program": "our DFT code", "structure_from": "r²SCAN+rVV10", "calculation": "the dielectric response", "magnetic_order_of_its_ground_state": "ferromagnetic, undecided", "qualified_as": {"electronic permittivity": "on the structure from r²SCAN+rVV10", "refractive index": "on the structure from r²SCAN+rVV10, of the electrons alone, at long wavelengths", "birefringence": "on the structure from r²SCAN+rVV10, of the electrons alone, at long wavelengths; in size"}, "values": {"electronic permittivity": 4.12, "refractive index": 2.03, "birefringence": 0.0}, "vCPU_hours": 2.2, "longest_run": "Our DFT code, HSE06 DFPT permittivity and Born charges with their ground state (10 atoms, 4×4×4 k-mesh, spin-polarised): 2.9 min on 32 vCPUs (AMD EPYC)", "notes_on_the_results": {"notes": ["A vibration at Γ is imaginary, at 42i cm⁻¹, so in r²SCAN+rVV10 the crystal would distort, unless zero-point motion or heat holds it."]}}, {"method": "PBE0", "program": "our DFT code", "structure_from": "PBE0", "calculation": "the dielectric response", "magnetic_order_of_its_ground_state": "ferromagnetic, undecided", "qualified_as": {"refractive index": "of the electrons alone, at long wavelengths", "birefringence": "of the electrons alone, at long wavelengths; in size"}, "caution": "Some of these results are doubtful; see the notes after them.", "values": {"electronic permittivity": 4.09, "refractive index": 2.02, "birefringence": 0.0}, "vCPU_hours": 5.6, "longest_run": "Our DFT code, PBE0 DFPT Γ-point phonons with their ground state (10 atoms, 3×3×3 k-mesh, spin-polarised): 12 min on 16 vCPUs (AMD EPYC)", "notes_on_the_results": {"notes": ["A vibration at Γ is imaginary, at 55i cm⁻¹, so in PBE0 the crystal would distort, unless zero-point motion or heat holds it."]}}]}, "without_a_value": [{"methods": ["the dielectric response, on r²SCAN in our DFT code"], "why": "It ran, and gave no value of this that we count. Its report says: Permittivity: no result. This run in r²SCAN, on its own k-mesh, didn't regain the gap that the ground state's run has."}, {"methods": ["the dielectric response, on HSE06+D3 in our DFT code", "the dielectric response, on HSEsol in our DFT code"], "why": "It ran, and gave no value of this that we count. Its report says: Permittivity: no result. Its electrons found their state only from a start with a U, so the response's own runs could settle in another."}, {"methods": ["the dielectric response, on r²SCANh in our DFT code"], "why": "It ran, and gave no value of this that we count. Its report says: Permittivity: no result. A magnet's response isn't set up here in r²SCANh, so the crystal was relaxed again in r²SCAN. Its cell is then 0.5% larger, and its gap on the k-mesh is 0.89 eV."}, {"methods": ["the dielectric response, on r²SCAN0 in our DFT code"], "why": "It ran, and gave no value of this that we count. Its report says: Permittivity: no result. A magnet's response isn't set up here in r²SCAN0, so the crystal was relaxed again in r²SCAN. Its cell is then 1.2% larger, and its gap on the k-mesh is 0.89 eV."}, {"methods": ["the dielectric response, on LDA in our DFT code"], "why": "Our set-up doesn't run it: A permittivity needs an insulator, and this crystal has no gap, or almost none. That goes by its ground state in LDA, and not by the real crystal."}, {"methods": ["the dielectric response, on PBEsol in our DFT code"], "why": "Our set-up doesn't run it: A permittivity needs an insulator, and this crystal has no gap, or almost none. That goes by its ground state in PBEsol, and not by the real crystal."}, {"methods": ["the dielectric response, on RPBE in our DFT code"], "why": "Our set-up doesn't run it: A permittivity needs an insulator, and this crystal has no gap, or almost none. That goes by its ground state in RPBE, and not by the real crystal."}, {"methods": ["the dielectric response, on revPBE in our DFT code"], "why": "Our set-up doesn't run it: A permittivity needs an insulator, and this crystal has no gap, or almost none. That goes by its ground state in revPBE, and not by the real crystal."}, {"methods": ["the dielectric response, on BLYP in our DFT code"], "why": "Our set-up doesn't run it: A permittivity needs an insulator, and this crystal has no gap, or almost none. That goes by its ground state in BLYP, and not by the real crystal."}, {"methods": ["the dielectric response, on revPBE+D3 in our DFT code"], "why": "It ran, and gave no value of this that we count. Its report says: This tool's values are printed only as calculated, and are too unsure to count as results. In revPBE+D3 the gap is only 0.07 eV, which is under the limit that we set for relying on the response to a field."}, {"methods": ["the dielectric response, on r²SCAN+D3 in our DFT code"], "why": "It ran, and gave no value of this that we count. Its report says: Permittivity: no result. This run in r²SCAN+D3, on its own k-mesh, didn't regain the gap that the ground state's run has."}, {"methods": ["the dielectric response, on r²SCAN+D4 in our DFT code"], "why": "It ran, and gave no value of this that we count. Its report says: Permittivity: no result. This run in r²SCAN+D4, on its own k-mesh, didn't regain the gap that the ground state's run has."}, {"methods": ["the dielectric response, on PBE in our DFT code"], "why": "Our set-up doesn't run it: A permittivity needs an insulator, and this crystal has no gap, or almost none. That goes by its ground state in PBE, and not by the real crystal."}, {"methods": ["the dielectric response, on PBE+D3 in our DFT code"], "why": "Our set-up doesn't run it: A permittivity needs an insulator, and this crystal has no gap, or almost none. That goes by its ground state in PBE+D3, and not by the real crystal."}], "notes_on_the_results": {"notes_on_several_methods": [{"methods": "all", "note": "The static permittivity is too unsure to count as a result."}]}}